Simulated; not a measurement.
{"formula": "BaAl4O7", "space_group": "Pmn2_1", "property": "point defect", "of": {"defect": "K on Ba's site"}, "method": {"name": "DD-RSH-CAM supercell at one k-point, with the atoms held where r²SCAN left them after a search in PBEsol, and corrected for its size", "program": "VASP 6.6.1, with our DFT code for the band gap and the permittivities, and pydefect 0.10.1 for the correction", "known_error": "Four deep acceptors' levels were 0.4 to 1.2 eV deeper than measured."}, "notes": ["Charges from +1 to −1 were calculated, in a supercell of 96 atoms whose images lie 10.3 Å apart. There, at one mean-value k-point, away from Γ, VASP relaxed ten defect structures with PBEsol, and then, with r²SCAN, the best at each charge that the defect held. A relaxation stops, often at its first step in the second functional, once it is predicted to gain under 4 meV more in the first or 8 meV in the second, and that gain is counted. One that runs out of steps may have up to 50 meV left. The size correction (after Kumagai and Oba) uses a static permittivity of 9.0 to 12.8 by axis.", "VASP then ran DD-RSH-CAM on four of the defect's structures and on the perfect cell, with the atoms held. Those are the states that were stable in r²SCAN or might become so, and the hybrid hasn't tested any other charge. The valence-band top is the perfect cell's highest level, moved by r²SCAN's step from its k-point to the true top, and the gap of 8.4 eV is DD-RSH-CAM's by our DFT code. DD-RSH-CAM's share of exact exchange falls from 100% at short range to 36% at long range, which is the inverse of the crystal's electronic permittivity, and is half way between at 0.4 Å.", "This K has no valence electron left to give once the defect's charge is −1, so at +1 the further holes are on the host's atoms. Only the nearest neighbours are listed, so longer bonds may be left out.", "The remaining notes are on the crystal's structure and ground state.", "The gap in r²SCAN is typically 20 to 30% too narrow, by our tests."], "caution": "Some of these results are doubtful; see the notes after them.", "values": {"host_band_gap_eV": 8.38, "stable_charges": [1, 0, -1], "further_charges_may_be_stable": true, "transition_levels": [{"charges": "+1/0", "above_valence_band_eV": 0.99, "below_conduction_band_eV": 7.39}, {"charges": "0/-1", "above_valence_band_eV": 2.63, "below_conduction_band_eV": 5.75}]}, "structure": {"cell": {"a": 12.823, "b": 5.151, "c": 4.902}, "sites": [["Ba", "2a", 0, 0.1774, 0], ["Al", "4b", 0.1188, 0.6794, 0.4802], ["Al", "4b", 0.2495, 0.1781, 0.4708], ["O", "2a", 0, 0.7966, 0.3668], ["O", "4b", 0.1324, 0.735, 0.8288], ["O", "4b", 0.1365, 0.3515, 0.4076], ["O", "4b", 0.2232, 0.8641, 0.3259]], "relaxed_in": "r²SCAN", "starting_structure": "a calculated one from the Alexandria database"}, "ground_state": {"method": "r²SCAN", "program": "our DFT code", "energy_above_hull_meV_per_atom": 38, "magnetic_order": "none"}, "notes_on_the_results": {"notes": ["As the Fermi level rises through the gap, the defect's charge goes from +1 to 0, then −1. (+1/0) lies 0.99 eV above the valence-band top and 7.39 eV below the conduction-band bottom. (0/−1) lies 2.63 eV above the valence-band top and 5.75 eV below the conduction-band bottom.", "Counting from the valence-band top, the study from r²SCAN's energies, in HSE06's gap of 6.1 eV, has (0/−1) at 1.72 eV. That puts (0/−1) 4.34 eV below HSE06's conduction-band bottom. That study's energy at a charge of 0 isn't plain r²SCAN's, whose self-interaction tends to spread a carrier. The trapped hole's energy is taken from its orbital, as calculated in the same structure without that carrier.", "At a charge of −1, it has 5 O at 2.77 to 3.26 Å, where Ba had 5 O at 2.66 to 2.96 Å. At a charge of 0, with one unpaired electron and 87% of the atoms' spin on one O, it has 8 O at 2.82 to 3.42 Å, where Ba had 5 O at 2.66 to 2.96 Å, and lies 0.4 Å off the site. At a charge of +1, it has 6 O at 2.73 to 3.08 Å, where Ba had 5 O at 2.66 to 2.96 Å (of which 1 O is now 3.47 Å away), and lies 0.5 Å off the site, and one O atom has moved 1.1 Å off its site, and two O have formed a bond of 1.56 Å.", "At a charge of +1, DD-RSH-CAM leaves a force of 2.0 eV/Å, net of any in the perfect cell, on an atom, so that state might gain up to some tenths of an eV by relaxing. With self-interaction taken out, the study in r²SCAN traps a hole 1.72 eV from the valence-band top, at a charge of 0. Methods can differ by half an eV or more on such a carrier, even on one structure.", "No starting structure put a second hole into the first one's distortion, so a state with two may lie lower than any here, which would deepen its level or add one.", "In the study in r²SCAN, the last hole at a charge of +1 is bound hardly more deeply, if at all, than one that traps itself in the perfect crystal, which gains 1.15 eV with its self-interaction avoided. So it may belong or pass to the host, and that charge may not be stable. In our tests on nine oxides of Zn, Cd or main-group metals, DD-RSH-CAM's gap was always wider than the measured one, by 0.7 eV on average. So this gap may be too wide, and levels may lie nearer one edge or both than is given.", "The remaining notes are on the crystal's structure and ground state.", "Another structure of this formula, one built by analogy with a form of SrAl₄O₇, in space group C2/c, lies 21 meV per atom below the crystal."]}, "run_times": {"this_property": ["Our DFT code, r²SCAN DFPT permittivity and Born charges with their ground state (24 atoms, 32 k-points, further k-points of its own for the field's response): 19 s on 16 vCPUs (AMD EPYC).", "Our DFT code, RPA@r²SCAN dielectric matrix at one q-point with its ground state (24 atoms, 4 k-points, 1,351 empty bands, 150 eV screening cutoff): 1.8 min on 16 vCPUs (Intel Xeon).", "Our DFT code, DD-RSH-CAM single point (24 atoms, 18 k-points): 69 s on 16 vCPUs (Intel Xeon).", "Our DFT code, r²SCAN single point (24 atoms, 32 k-points): 23 s on 4 vCPUs (AMD EPYC).", "Our DFT code, HSE06 single point (24 atoms, 18 k-points): 61 s on 16 vCPUs (AMD EPYC).", "Our DFT code, r²SCAN single point with band energies (24 atoms, 64 k-points, bands at 4 k-points): 34 s on 4 vCPUs (AMD EPYC).", "Our DFT code, r²SCAN DFPT Γ-point phonons, permittivity and Born charges with their ground state (24 atoms, 32 k-points, further k-points of its own for the field's response): 64 s on 16 vCPUs (AMD EPYC).", "pydefect, finite-size charge corrections, 21 runs: 2 to 4 s each on 4 vCPUs, summing to 56 s.", "Its runs, timed or not, include those on the perfect crystal, and the semilocal search for the defect's structures."]}}